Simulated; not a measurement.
{"property": "migration barrier of a dopant or an impurity", "host": "BeO", "host_structure": "wurtzite", "guest": "Ga", "defect": "interstitial Ga", "charge": 3, "unpaired_electrons": 0, "choice_of_charge": "A rough first look in r²SCAN tried the charges +3 and +1. This one was taken as the lowest of those over part of the gap. It needn't be the stable one at a given Fermi level.", "definition": "The highest point of the lowest path that was found on which the guest can travel without end in at least one direction, counted from the defect's lowest form (a form is a relaxed local minimum), at a fixed charge and spin. As for diffusion in equilibrium, the path needn't pass through that form, though a guest that starts there has to get out of it first. The guest may take a host atom's site while that atom stays beside it (within 3.3 Å for the lowest form, unless the path has a lower one, and about 4.6 Å on the way, or 0.3 Å more in the larger cell). It leaves out the energy to form the defect, and any trapping at others.", "method": "Plane-wave PAW DFT in our DFT code, on the host's r²SCAN lattice, with the supercell fixed and all atoms free. Forms were relaxed from many starts and joined by climbing-image elastic bands, in r²SCAN at 420 eV, in 144 sites with one mean-value k-point. The search then went on from its low forms and hops in 432 sites with the Γ point. In all it took 219 relaxations and 202 bands in r²SCAN. r²SCAN's barrier is from single points on the deciding structures, at 520 eV with one mean-value k-point. HSE06's adds to each of those the change from r²SCAN to HSE06 in the 144-site cell, where both relaxed the forms and the bands. HSE06 had no search of its own. The barrier has no spin polarisation. Single points at 420 eV, with the searches' k-points, then tested the lowest form and the highest saddle against r²SCAN's triplet and, if that lay under 2.5 eV above, against a start with opposite spins. Warnings about magnetism can come from those. A charged cell has a uniform background, and no correction, which would nearly cancel in a barrier. There is no zero-point, thermal, spin–orbit or added dispersion term.", "known_errors": "Against measured barriers of interstitials, r²SCAN missed 13 in covalent semiconductors, mostly silicon, by 0.11 eV on average (at worst 0.75 too low); 5 of H, Li and He in TiO₂, SnO₂ and In₂O₃ by 0.42 eV on average (at worst 1.15 too low); and 10 loosely measured ones, most in nitrides, by 0.43 eV on average (at worst 1.15 too low). HSE06 did about as well. None was of a halogen or in HfO₂, ZrO₂ or Al₂O₃, and a measured barrier can include trapping or be along a harder direction. The search can miss a lower form or path. A second one, with other random starts and twice the effort, moved 3 of 97 barriers by over 0.1 eV. VASP, on the same structures, came within 0.02 eV of 18 r²SCAN barriers of closed-shell defects in hosts with a gap, on average, and 0.11 at worst.", "migration_barrier_eV": {"r2SCAN": 2.15, "HSE06": 2.16}, "r2SCAN_barrier_is_for_travel": "within the (0 0 1) plane", "directions": {"about": "These are r²SCAN's as relaxed, and those by extent count from form A. Directions and planes are in the conventional cell, and stand for their equivalents, which together may span more dimensions than one path does. All but the lowest had a lighter search, and so are upper bounds.", "r2SCAN_barriers_by_extent_of_travel_eV": {"within the (0 0 1) plane": 2.15, "in all three dimensions": 2.59}, "if_it_never_rests_on_a_host_site": {"r2SCAN_barrier_eV": 2.23, "from_a_form_whose_r2SCAN_energy_is_eV": 1.56, "which_is": "Ga between the sites. Nearest to the guest are 6 O at 1.83 to 2.09 Å and 2 Be at 2.18 to 2.27 Å."}}, "path": {"about": "Structures and energies here are r²SCAN's as relaxed, before the final single points, and energies count from form A. A letter stands for all of a form's copies by symmetry, and a hop may be taken either way. Up to five of the lowest forms are listed, with those on the path. Other atoms than those named may lie well off their sites.", "forms": {"A": {"r2SCAN_energy_eV": 0.0, "is": "Ga on a site of Be, with a displaced Be atom 3.8 Å from it. Nearest to the guest are 4 O at 1.81 to 1.82 Å."}, "B": {"r2SCAN_energy_eV": 0.2, "is": "Ga on a site of Be, with a displaced Be atom 3.1 Å from it. Nearest to the guest are 4 O at 1.80 to 1.84 Å."}, "C": {"r2SCAN_energy_eV": 0.22, "is": "Ga on a site of Be, with a displaced Be atom 3.1 Å from it. Nearest to the guest are 4 O at 1.81 to 1.83 Å."}, "D": {"r2SCAN_energy_eV": 0.29, "is": "Ga on a site of Be, with a displaced Be atom 2.9 Å from it. Nearest to the guest are 4 O at 1.81 to 1.83 Å."}, "E": {"r2SCAN_energy_eV": 0.65, "is": "Ga on a site of Be, with a displaced Be atom 2.6 Å from it. Nearest to the guest are 4 O at 1.79 to 1.83 Å."}, "F": {"r2SCAN_energy_eV": 0.66, "is": "Ga on a site of Be, with a displaced Be atom 2.9 Å from it. Nearest to the guest are 4 O at 1.79 to 1.82 Å."}, "G": {"r2SCAN_energy_eV": 0.71, "is": "Ga on a site of Be, with a displaced Be atom 2.4 Å from it. Nearest to the guest are 4 O at 1.79 to 1.85 Å."}, "H": {"r2SCAN_energy_eV": 1.56, "is": "Ga between the sites. Nearest to the guest are 6 O at 1.83 to 2.09 Å and 2 Be at 2.18 to 2.27 Å."}}, "hops": [{"hop": 1, "between": ["B", "D"], "largest_moves": "Be by 0.8 Å", "r2SCAN_energies_along_it_eV": [0.2, 0.23, 0.28, 0.35, 0.29]}, {"hop": 2, "between": ["F", "B"], "largest_moves": "Be by 1.4 Å", "r2SCAN_energies_along_it_eV": [0.66, 0.68, 0.41, 0.22, 0.2]}, {"hop": 3, "between": ["F", "G"], "largest_moves": "Be by 1.0 Å", "r2SCAN_energies_along_it_eV": [0.66, 0.77, 0.73, 0.72, 0.71]}, {"hop": 4, "between": ["G", "H"], "largest_moves": "Be by 1.6 Å, Ga by 1.6 Å and Be by 1.0 Å", "r2SCAN_energies_along_it_eV": [0.71, 0.72, 1.14, 1.95, 2.15, 2.06, 1.93, 1.63, 1.56], "is_the_highest": true}, {"hop": 5, "between": ["G", "A"], "largest_moves": "Be by 1.3 Å and Be by 1.1 Å", "r2SCAN_energies_along_it_eV": [0.71, 0.79, 0.57, 0.17, 0.0]}], "a_sequence_of_hops_that_repeats": [1, 1, 2, 3, 4, 4, 5, 5, 3, 2], "at_the_highest_saddle": "Nearest to the guest are 5 O at 1.75 to 2.16 Å and 1 Be at 2.19 Å."}, "r2SCAN_as_relaxed_by_sites_in_the_supercell_eV": {"144": 1.91, "432": 2.15, "144, for the larger cell's form and saddle": 2.15}, "structures": {"about": "The cells are the host's r²SCAN ones. The atoms are those within 4.5 Å of the guest, in Å from it, as r²SCAN relaxed them. The saddle needn't lie beside the lowest form.", "space_group": "P6_3mc (186)", "conventional_cell_ang": [[2.69, 0.0, 0.0], [-1.345, 2.33, 0.0], [0.0, 0.0, 4.37]], "supercell_ang": [[0.0, 13.979, 0.0], [-12.106, 6.99, 0.0], [0.0, 0.0, 17.479]], "lowest_form": ["Ga 0.00 0.00 0.00", "O 1.48 -0.85 -0.59", "O -0.01 0.00 1.81", "O -1.51 -0.87 -0.53", "O 0.00 1.74 -0.53", "O -0.05 0.03 -2.53", "Be -1.42 -0.89 -2.12", "Be 0.06 1.68 -2.12", "Be 1.39 -0.80 -2.25", "Be 1.39 -0.80 2.26", "Be 1.39 -2.41 0.02", "Be 2.78 0.00 0.02", "Be -1.40 -0.80 2.27", "Be 0.00 1.61 2.27", "Be -1.40 2.42 0.04", "Be -2.79 0.00 0.04", "Be -1.40 -2.43 0.04", "Be 1.41 2.42 0.04", "O 2.68 1.55 -0.53", "O -0.01 -3.10 -0.53", "O -2.68 1.55 -0.54", "O 2.68 0.00 1.65", "O 1.34 -2.32 1.65", "O -1.35 -2.33 1.67", "O 1.34 2.34 1.67", "O -1.35 2.34 1.66", "O -2.70 0.00 1.66", "Be 0.01 -3.13 -2.18", "Be 2.71 1.56 -2.19", "Be 0.00 -3.12 2.21", "Be 2.70 1.56 2.21", "Be -2.73 1.58 -2.16", "Be -0.95 0.55 -3.67", "Be -2.71 1.56 2.21", "O -2.62 0.03 -2.79", "O -1.33 2.26 -2.79", "O -1.35 -2.35 -2.72", "O 1.36 2.35 -2.72", "O 1.34 -2.33 -2.75", "O 2.69 0.01 -2.75", "O 4.06 -0.78 -0.54", "O 2.70 -3.13 -0.54", "O 1.35 -0.78 3.87", "O -1.36 3.91 -0.55", "O -4.07 -0.77 -0.55", "O -0.01 1.57 3.87", "O -1.36 -0.78 3.87", "O 1.36 3.92 -0.54", "O -2.72 -3.14 -0.54", "Be 0.00 0.00 4.40"], "highest_saddle": ["Ga 0.00 0.00 0.00", "O 0.09 1.04 1.41", "O -1.40 0.11 -1.15", "O 1.51 0.20 -1.04", "O -1.21 -1.26 1.05", "O 1.39 -1.26 1.06", "Be -1.43 -1.51 -0.67", "Be 1.58 -1.47 -0.63", "Be -1.38 0.30 1.86", "O 0.09 -2.06 -1.10", "Be 0.79 1.32 -1.78", "Be 1.55 0.28 1.83", "Be 0.10 -2.14 1.68", "O 0.15 2.59 -1.20", "Be -2.67 1.01 -0.54", "O -2.60 1.01 1.11", "Be 2.88 1.02 -0.49", "Be -1.33 0.19 -2.80", "Be 0.10 2.64 1.71", "O 2.80 1.02 1.14", "O 0.14 1.02 -3.19", "Be 0.09 -2.12 -2.80", "Be -1.26 3.33 -0.56", "O -1.28 0.23 3.39", "O -2.69 -2.18 -1.13", "O 1.47 0.23 3.38", "O -1.24 3.33 1.08", "Be 1.46 3.38 -0.54", "O 2.84 -2.15 -1.13", "Be 0.09 -3.70 -0.55", "O -1.26 -1.34 -3.30", "Be -2.66 -2.12 1.65", "O -2.58 2.54 -1.10", "O 1.44 3.34 1.10", "O 0.09 -3.64 1.09", "Be 1.51 0.16 -3.56", "O 0.09 -2.08 3.29", "O 1.45 -1.38 -3.34", "Be 2.83 -2.12 1.65", "O 2.76 2.53 -1.11", "Be 0.04 2.81 -2.87", "Be 0.10 1.03 3.89", "Be -2.60 2.59 1.65", "O -3.97 0.22 -1.09", "Be 2.80 2.59 1.67", "O 0.10 2.59 3.33", "Be -4.01 -1.33 -0.56", "O 4.14 0.22 -1.09", "Be -1.26 -1.34 3.87", "O -3.94 -1.32 1.09", "O -2.60 1.01 -3.29", "Be -3.98 0.23 1.65", "Be 1.45 -1.33 3.87", "Be -2.65 -2.14 -2.80", "Be 4.18 -1.33 -0.56", "O 4.13 -1.32 1.09", "O 2.80 1.03 -3.32", "Be 4.17 0.23 1.66"]}, "warnings_in_any_run_including_those_set_aside": {"cutoff_below_recommended": "The cutoff of 420 eV is below the recommended 500 eV.", "neb_end_point": "The first end point is at least 0.511 eV higher than another geometry on the same side of the energy maximum, so the barrier from this end point is underestimated."}, "run_times": ["a first look at one charge, with several r²SCAN relaxations side by side, in our DFT code (145 atoms): 148 s on 16 vCPUs (AMD EPYC).", "a stretch of the search, which is many r²SCAN relaxations and elastic bands, in our DFT code, 6 runs (145 to 433 atoms): 4,543 to 7,205 s each on 16 vCPUs (AMD EPYC).", "r²SCAN single point, in our DFT code, 2 runs (145 atoms): 18 to 19 s each on 16 vCPUs (AMD EPYC).", "r²SCAN single point, at the higher cutoff and on the finer mesh, in our DFT code, 4 runs (433 atoms): 70 to 105 s each on 16 vCPUs (AMD EPYC).", "relaxations in r²SCAN and then in HSE06, in our DFT code, 2 runs (145 atoms): 87 to 97 s each on 16 vCPUs (AMD EPYC).", "elastic bands in r²SCAN and then in HSE06, with their ends' relaxations, in our DFT code, 2 runs (145 atoms): 462 to 503 s each on 16 vCPUs (AMD EPYC).", "HSE06 single point, in our DFT code (145 atoms): 52 s on 16 vCPUs (AMD EPYC).", "r²SCAN single points that test a closed shell against spin-polarised states, in our DFT code, 3 runs (145 to 433 atoms): 44 to 159 s each on 16 vCPUs (AMD EPYC)."]}